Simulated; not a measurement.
{"material": "amorphous Hf₀.₉Si₀.₁O₂ on InP", "family": "amorphous insulators on silicon, germanium and other cubic channels", "design": {"channel": "InP", "host": "Hf", "guest": "Si", "share": 0.1, "nitrogen": 0}, "what": "one cell of amorphous Hf₀.₉Si₀.₁O₂", "formula": "Hf30O66Si3", "method": "Quenched from the melt with the learned potential PET-MAD, which also gave the vibrations, and relaxed with its cell in r²SCAN (our DFT code). The gap with vibrations is from one snapshot, so its difference from the gap at rest is noisy. A gap is at Γ. It passes over one filled level for every 20 anions, and up to as many empty ones that are spread over fewer than ten atoms. The optical permittivity is from r²SCAN in VASP.", "check_against_measurements": {"summary": "This method failed its check, against internal photoemission from one group on 12 channels and photoemission from seven groups on silicon. Between channels, a change in the insulator's conduction edge over the channel's valence edge was 0.68 eV off (root mean square), where 0.5 was allowed and predicting no change gives 0.70. A change of insulator was 0.69 eV off for electrons, against 0.64, and 0.87 for holes, against 0.92. Without silica, both were about twice as far off as predicting no change. Against internal photoemission, the conduction edges of insulators other than silica lay 0.5 eV too low on silicon, on average, and 0.5 eV too high on germanium. Barriers for holes were 0.7 eV too high on average, and Al₂O₃'s and HfO₂'s on silicon 0.9 to 2.3 eV too high. Nine of the alloy channels weren't compared, SiGe among them. The channel's gap, which the barrier for electrons subtracts, is unchecked, as are the density, the permittivity and the bonds.", "properties": {}}, "caveats": ["By our own rule, a cell is partly crystallised if its cations' strongest Bragg peak is over half a perfect crystal's. Glassy ones have 0.15 to 0.4 of it, and some lie between.", "The hybrid's gaps of these glasses can miss those of real films by about 2 eV either way. Silica's is 9.9 eV against a measured 8.9 (Afanas'ev and Stesmans, 2000)."], "quench_ps": 13.8, "partly_crystallised": false, "density_g_cm3": 7.673, "optical_permittivity_zz": 3.608, "gap_ev": {"r2scan": 4.45, "hse06": 5.526, "dielectric_dependent_pbe0": 6.54, "dielectric_dependent_pbe0_with_vibrations": 6.087}, "cations": {"Hf": {"anions_around": 6.067, "median_bond_angstrom": 2.095}, "Si": {"anions_around": 4.0, "median_bond_angstrom": 1.628}}, "largest_force_left_ev_angstrom": 0.049, "structure_from_learned_potential": {"lattice_angstrom": [[11.205, 0.0, 0.0], [0.0, 11.205, 0.0], [0.0, 0.0, 11.205]], "sites_fractional": [["Hf", 0.7142, 0.4868, 0.6663], ["O", 0.878, 0.4241, 0.6339], ["O", 0.3253, 0.5495, 0.8954], ["O", 0.3095, 0.0105, 0.8454], ["Hf", 0.3035, 0.8866, 0.4373], ["Hf", 0.7257, 0.6295, 0.914], ["Hf", 0.3808, 0.2236, 0.4041], ["Hf", 0.3809, 0.548, 0.5777], ["O", 0.9073, 0.6209, 0.8824], ["O", 0.6729, 0.9304, 0.1331], ["O", 0.6837, 0.6591, 0.7283], ["Hf", 0.1152, 0.6549, 0.3927], ["O", 0.3885, 0.3676, 0.5392], ["O", 0.1378, 0.8442, 0.363], ["O", 0.1667, 0.4251, 0.0922], ["Hf", 0.9905, 0.9595, 0.3697], ["Hf", 0.346, 0.0237, 0.681], ["O", 0.765, 0.0924, 0.5789], ["Hf", 0.736, 0.3107, 0.9708], ["O", 0.7783, 0.6394, 0.0875], ["O", 0.8893, 0.5985, 0.3173], ["O", 0.6769, 0.827, 0.5123], ["O", 0.173, 0.5867, 0.2388], ["O", 0.474, 0.0849, 0.0614], ["O", 0.2227, 0.5264, 0.6814], ["Hf", 0.5676, 0.7673, 0.6442], ["O", 0.9265, 0.881, 0.522], ["O", 0.7361, 0.8099, 0.9362], ["Hf", 0.823, 0.7287, 0.4432], ["Hf", 0.0304, 0.9232, 0.6585], ["Hf", 0.2451, 0.6692, 0.7932], ["O", 0.7151, 0.4539, 0.8532], ["O", 0.5103, 0.6467, 0.5035], ["O", 0.2456, 0.2019, 0.9981], ["Hf", 0.4863, 0.4572, 0.8949], ["Hf", 0.9044, 0.4595, 0.4536], ["O", 0.8387, 0.2414, 0.8243], ["Hf", 0.1948, 0.352, 0.7283], ["O", 0.3589, 0.3175, 0.7944], ["O", 0.5594, 0.2835, 0.9067], ["Hf", 0.8777, 0.2413, 0.2229], ["O", 0.1684, 0.6857, 0.9676], ["O", 0.8798, 0.8351, 0.3037], ["O", 0.7512, 0.5643, 0.5036], ["O", 0.4147, 0.5954, 0.1895], ["Si", 0.9054, 0.115, 0.8567], ["Hf", 0.503, 0.2799, 0.6681], ["O", 0.7262, 0.1906, 0.1217], ["O", 0.0823, 0.4699, 0.4176], ["O", 0.5008, 0.1614, 0.5275], ["O", 0.0648, 0.2786, 0.6188], ["O", 0.2709, 0.6597, 0.4763], ["Hf", 0.4915, 0.4007, 0.1983], ["O", 0.109, 0.7884, 0.7642], ["O", 0.682, 0.7102, 0.2857], ["Hf", 0.6239, 0.0136, 0.5198], ["Hf", 0.0876, 0.2727, 0.0157], ["O", 0.8972, 0.8599, 0.7797], ["O", 0.6533, 0.4232, 0.0994], ["O", 0.651, 0.9024, 0.7363], ["O", 0.4196, 0.8242, 0.3253], ["O", 0.4566, 0.913, 0.5779], ["O", 0.1904, 0.2504, 0.4123], ["O", 0.0014, 0.1217, 0.96], ["O", 0.0623, 0.0659, 0.5068], ["O", 0.3222, 0.0529, 0.3977], ["Hf", 0.1611, 0.3933, 0.276], ["O", 0.5839, 0.4996, 0.3149], ["Hf", 0.8616, 0.2343, 0.6218], ["Hf", 0.5098, 0.676, 0.3209], ["O", 0.3356, 0.3783, 0.2974], ["Hf", 0.7407, 0.5355, 0.228], ["O", 0.9118, 0.0754, 0.2721], ["Hf", 0.2725, 0.5639, 0.0749], ["O", 0.0577, 0.2633, 0.2071], ["O", 0.5159, 0.4734, 0.7015], ["O", 0.6775, 0.3107, 0.6355], ["Hf", 0.6002, 0.0796, 0.1825], ["O", 0.7899, 0.0316, 0.8859], ["O", 0.3969, 0.6985, 0.7041], ["Hf", 0.7962, 0.814, 0.14], ["O", 0.9031, 0.2732, 0.4538], ["O", 0.8143, 0.3895, 0.2994], ["O", 0.6258, 0.0338, 0.3535], ["O", 0.0943, 0.3612, 0.8605], ["O", 0.9773, 0.6559, 0.5105], ["O", 0.8957, 0.3269, 0.0573], ["O", 0.5529, 0.6085, 0.9458], ["Hf", 0.0021, 0.7556, 0.9156], ["O", 0.504, 0.2327, 0.27], ["O", 0.2526, 0.171, 0.6224], ["Hf", 0.3971, 0.155, 0.9248], ["O", 0.4832, 0.122, 0.7512], ["O", 0.3997, 0.413, 0.0483], ["Si", 0.136, 0.188, 0.53], ["O", 0.2131, 0.9175, 0.6048], ["O", 0.9683, 0.082, 0.7269], ["Si", 0.7627, 0.9019, 0.8285], ["O", 0.9492, 0.8423, 0.0573]]}, "structure_after_r2scan": {"lattice_angstrom": [[10.948, 0.024, -0.081], [0.024, 11.472, 0.097], [-0.081, 0.097, 11.194]], "sites_fractional": [["Hf", 0.7139, 0.4881, 0.6675], ["O", 0.8798, 0.4228, 0.6368], ["O", 0.3204, 0.5413, 0.8889], ["O", 0.3106, 0.0138, 0.8486], ["Hf", 0.3049, 0.8963, 0.4359], ["Hf", 0.7237, 0.631, 0.9131], ["Hf", 0.382, 0.2225, 0.4002], ["Hf", 0.3782, 0.5408, 0.5722], ["O", 0.9085, 0.6242, 0.8793], ["O", 0.6866, 0.942, 0.1318], ["O", 0.6821, 0.6577, 0.7267], ["Hf", 0.111, 0.6554, 0.3814], ["O", 0.3902, 0.3644, 0.5343], ["O", 0.139, 0.8439, 0.3629], ["O", 0.1644, 0.4222, 0.09], ["Hf", 0.9898, 0.9593, 0.3713], ["Hf", 0.3485, 0.0252, 0.685], ["O", 0.7638, 0.0939, 0.5824], ["Hf", 0.7402, 0.3141, 0.9746], ["O", 0.7791, 0.642, 0.0863], ["O", 0.8965, 0.6101, 0.3196], ["O", 0.6751, 0.8253, 0.5111], ["O", 0.1654, 0.583, 0.2296], ["O", 0.4749, 0.0804, 0.0668], ["O", 0.2184, 0.5181, 0.6747], ["Hf", 0.563, 0.7636, 0.64], ["O", 0.9254, 0.8819, 0.5236], ["O", 0.7285, 0.8088, 0.9347], ["Hf", 0.8254, 0.7313, 0.446], ["Hf", 0.0295, 0.9265, 0.6612], ["Hf", 0.2384, 0.6584, 0.7847], ["O", 0.7152, 0.4559, 0.8557], ["O", 0.514, 0.6409, 0.5065], ["O", 0.2507, 0.2042, 0.0002], ["Hf", 0.486, 0.4538, 0.8937], ["Hf", 0.9078, 0.4634, 0.4574], ["O", 0.8332, 0.237, 0.827], ["Hf", 0.1914, 0.3481, 0.7265], ["O", 0.3596, 0.3156, 0.7928], ["O", 0.559, 0.2831, 0.9176], ["Hf", 0.8818, 0.2454, 0.2322], ["O", 0.1696, 0.6812, 0.9614], ["O", 0.8781, 0.8388, 0.3049], ["O", 0.7553, 0.567, 0.505], ["O", 0.4123, 0.5967, 0.1895], ["Si", 0.9021, 0.1126, 0.8604], ["Hf", 0.5018, 0.278, 0.6655], ["O", 0.7288, 0.198, 0.1287], ["O", 0.0854, 0.4726, 0.4171], ["O", 0.4988, 0.1573, 0.5292], ["O", 0.059, 0.2751, 0.6164], ["O", 0.2746, 0.6417, 0.4596], ["Hf", 0.4958, 0.4024, 0.2006], ["O", 0.1108, 0.7898, 0.7613], ["O", 0.6792, 0.7111, 0.2824], ["Hf", 0.6242, 0.0091, 0.5238], ["Hf", 0.0883, 0.2711, 0.0175], ["O", 0.8949, 0.8616, 0.7808], ["O", 0.6581, 0.4272, 0.1029], ["O", 0.6465, 0.9005, 0.7311], ["O", 0.422, 0.823, 0.3329], ["O", 0.4545, 0.9139, 0.5777], ["O", 0.1891, 0.2514, 0.4151], ["O", 0.9965, 0.1231, 0.9683], ["O", 0.0576, 0.0683, 0.5083], ["O", 0.321, 0.0564, 0.3879], ["Hf", 0.1586, 0.3956, 0.2741], ["O", 0.5877, 0.501, 0.3171], ["Hf", 0.8571, 0.2359, 0.6224], ["Hf", 0.5053, 0.6736, 0.3228], ["O", 0.3356, 0.3777, 0.2959], ["Hf", 0.7444, 0.5416, 0.2275], ["O", 0.9091, 0.081, 0.2822], ["Hf", 0.2704, 0.5601, 0.0705], ["O", 0.0638, 0.2589, 0.2096], ["O", 0.5154, 0.4686, 0.7003], ["O", 0.6779, 0.3143, 0.6343], ["Hf", 0.6062, 0.0818, 0.1859], ["O", 0.7855, 0.0279, 0.885], ["O", 0.3902, 0.6931, 0.6968], ["Hf", 0.7963, 0.8136, 0.1397], ["O", 0.89, 0.2782, 0.4518], ["O", 0.8383, 0.4055, 0.2914], ["O", 0.6218, 0.0308, 0.3569], ["O", 0.0909, 0.3547, 0.8581], ["O", 0.9844, 0.6594, 0.5133], ["O", 0.9008, 0.3292, 0.0606], ["O", 0.5486, 0.6043, 0.9431], ["Hf", 0.0031, 0.7567, 0.9137], ["O", 0.5092, 0.236, 0.2696], ["O", 0.2514, 0.1698, 0.6261], ["Hf", 0.4015, 0.1532, 0.9275], ["O", 0.4873, 0.1245, 0.7538], ["O", 0.4007, 0.4179, 0.0506], ["Si", 0.1336, 0.1867, 0.5307], ["O", 0.2141, 0.9234, 0.6037], ["O", 0.9703, 0.0807, 0.7339], ["Si", 0.7578, 0.9019, 0.8285], ["O", 0.9528, 0.8354, 0.0588]]}, "run_times": ["r²SCAN and HSE06 on the channel's crystal in our DFT code (8 atoms): 28 s on 16 vCPUs (AMD EPYC).", "melt, quench and vibrations of the glass with PET-MAD, 6 runs (99 atoms): 1,576 to 2,757 s each on 4 vCPUs (AMD EPYC).", "r²SCAN relaxation of the glass in our DFT code, 6 runs (99 atoms): 158 to 299 s each on 16 vCPUs (AMD EPYC, Intel Xeon).", "levels of the glass in our DFT code, once with HSE06 and twice with dielectric-dependent PBE0, 6 runs (99 atoms): 419 to 753 s each on 16 vCPUs (AMD EPYC, Intel Xeon).", "melt and quench of the insulator on the channel with PET-MAD, 10 runs (241 atoms): 789 to 1,068 s each on 16 vCPUs (AMD EPYC, Intel Xeon).", "r²SCAN relaxation of the stack in our DFT code, 10 runs (241 atoms): 368 to 852 s each on 16 vCPUs (AMD EPYC, Intel Xeon)."]}